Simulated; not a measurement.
{"formula": "Ti4V2Al3C3", "space_group": "C2/c", "property": "plasma frequency and Fermi velocity", "method": {"name": "r²SCAN", "program": "The DFT code and BoltzTraP2 26.3.1", "known_error": "In our tests on 28 metals, its plasma frequencies missed the measured ones by 13% in the median and were mostly too high, most of all in the magnets Fe and FeSn, at 1.7 and 2.6 times the measured."}, "notes": ["BoltzTraP2 interpolated the bands from 11750 irreducible k-points. The sums over the Fermi surface are at 300 K, without spin–orbit coupling. The plasma frequency is Drude's, unscreened. All electrons are taken to have one mean free path λ, which isn't calculated. Correlations that make electrons heavier are left out."], "caution": "Some of these results are doubtful; see the notes after them.", "values": {"plasma_frequency_eV": 2.56, "rms_fermi_velocity_1e5_m_per_s": 2.71, "resistivity_times_mean_free_path_1e-16_ohm_m2": 22.6, "lowest_plasma_frequency_eV": 2.38, "highest_plasma_frequency_eV": 2.68, "resistivity_times_mean_free_path_along_best_axis_1e-16_ohm_m2": 22.2, "resistivity_times_mean_free_path_along_worst_axis_1e-16_ohm_m2": 23.2}, "structure": {"cell": {"a": 8.99, "b": 5.192, "c": 13.775, "beta": 102.59}, "sites": [["Ti", "8f", 0.1127, 0.0802, 0.0877], ["Ti", "8f", 0.2192, 0.0847, 0.4122], ["V", "8f", 0.0585, 0.4153, 0.9207], ["Al", "4e", 0, 0.8958, 0.25], ["Al", "8f", 0.1561, 0.4272, 0.2493], ["C", "4c", 0.25, 0.25, 0], ["C", "8f", 0.0815, 0.2553, 0.5]], "relaxed_in": "r²SCAN", "starting_structure": "a calculated one from the Open Quantum Materials Database"}, "ground_state": {"method": "r²SCAN", "program": "dft", "energy_above_hull_meV_per_atom": 0, "magnetic_order": "none"}, "notes_on_the_results": {"notes": ["The plasma frequency is 2.68 eV along b, 2.62 at 11° from a and 2.38 at 11° from the normal to the ab plane, with a root mean square of 2.56. On their own k-mesh, these sums have 0.45 states per eV and atom at the Fermi level.", "The resistivity times λ is 22.2 × 10⁻¹⁶ Ω m² along b, 22.4 along [10−1] and 23.2 at 26° from [101], with a harmonic mean of 22.6.", "These figures aren't quite converged: between the two densest k-meshes that were used, the lowest, the middle and the highest plasma frequency differ by 0.12, 0.03 and 0.05 eV, and their root mean square by 3%."]}, "run_times": {"this_property": ["r²SCAN single point with band energies, 26 runs (24 atoms, 160 k-points): from 20 s (bands at 70 k-points) to 2.2 min (bands at 979 k-points) on 16 vCPUs, summing to 33 min.", "BoltzTraP2, band interpolation and Boltzmann transport, 4 runs (24 atoms, 9 bands): from 3 s (494 irreducible k-points) to 13 s (1,469 irreducible k-points) on 4 vCPUs (AMD EPYC), summing to 24 s.", "BoltzTraP2, band interpolation and Boltzmann transport, 2 runs (24 atoms, 9 bands): 33 s (4,016 irreducible k-points) and 8.1 min (11,750 irreducible k-points) on 32 vCPUs.", "Together these used 13 vCPU-hours."]}}